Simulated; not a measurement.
{"formula": "Y6MgIn3", "space_group": "P2_1/m", "property": "Bader charges", "method": {"name": "r²SCAN, with Bader's analysis of the density", "program": "our DFT code", "known_error": "In our tests on over 100 crystals, our DFT code's and VASP's mean charges of an element differed by 0.01 e in the median, and by about 0.3 e at most, in perchlorates, where our DFT code's match a calculation with all the electrons."}, "notes": ["Sites are numbered by element in the order of the structure's list, and are given only where an element's atoms differ by 0.05 e or more.", "A Bader charge is not an oxidation state: in a salt it's usually smaller, and in an alloy it also counts how the atoms share the space.", "Our own script averages the atoms' charges, and gives any maximum of the density on a bond between two like atoms of a non-metal or metalloid to those atoms.", "Electrons between the atoms, as in an electride, count as an atom's unless the density has a maximum there."], "caution": "The crystal's structure or ground state is in some doubt; see the notes after the results.", "values": {"mean_charges_e": {"Y": 1.11, "Mg": -0.92, "In": -1.92}, "charges_of_unlike_sites_e": {"Y1": 1.34, "Y2": 1.2, "Y3": 0.86, "Y4": 0.93, "Y5": 1.14, "Y6": 1.22, "In1": -1.86, "In2": -2.16, "In3": -1.74}, "mean_basin_volumes_Å3": {"Y": 21.7, "Mg": 30.1, "In": 39.9}}, "structure": {"cell": {"a": 9.342, "b": 5.383, "c": 11.733, "beta": 108.6}, "sites": [["Y", "2e", 0.0371, 0.25, 0.4118], ["Y", "2e", 0.2491, 0.25, 0.001], ["Y", "2e", 0.3639, 0.25, 0.33], ["Y", "2e", 0.4036, 0.25, 0.6201], ["Y", "2e", 0.6583, 0.25, 0.1994], ["Y", "2e", 0.844, 0.25, 0.8228], ["Mg", "2e", 0.5427, 0.25, 0.9048], ["In", "2e", 0.1321, 0.25, 0.7165], ["In", "2e", 0.7214, 0.25, 0.5291], ["In", "2e", 0.9647, 0.25, 0.1158]], "relaxed_in": "r²SCAN", "starting_structure": "a calculated one from the Alexandria database"}, "ground_state": {"method": "r²SCAN", "program": "our DFT code", "energy_above_hull_meV_per_atom": 71, "magnetic_order": "antiferromagnetic", "kind_of_order_is_decided_in_this_method": false}, "notes_on_the_results": {"notes": ["The remaining notes are on the crystal's structure and ground state.", "The magnetic order is undecided, since the lowest states are too close to rank with confidence. DFT often gives a metal weak moments that the real one lacks, so this one's may not be real."]}, "run_times": {"this_property": ["Our DFT code, r²SCAN single point with Bader charges (40 atoms, 96 k-points, spin-polarised): 10 min on 16 vCPUs (Intel Xeon)."]}}